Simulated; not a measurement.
{"material": "LaRh₃ on Si(001)", "family": "metallic compounds on silicon and germanium", "design": {"semiconductor": "Si", "face": "(001)", "contact": "LaRh3"}, "name": "LaRh₃ on Si(001)", "semiconductor": "Si", "semiconductor_face": "(001)", "contact": "LaRh3", "contact_structure": "relaxed from COD 1539391", "contact_space_group": "R-3m", "spin": "none, so any magnetic order is left out", "terminating_element": null, "segregated_element": null, "method": "Periodic cells of alternating semiconductor and contact, each with two interfaces and its own orientation of the contact, which takes the strain. The learned potential PET-MAD chose each cell's endings and arrangement. Our DFT code then relaxed all but the semiconductor's middle in r²SCAN (PAW, 480 eV). A barrier joins r²SCAN's Fermi level to the bulk's HSE06 band edges through the electrostatic potential in that middle, with spin–orbit coupling in the valence edge. It and the interface energy are means of the cell's two interfaces. The interface energy is against the bulk semiconductor and the strained contact, whose strain energy is the learned potential's, at the chemical potentials given, which are in the middle of any range that is left free, and against the pure element for any added atoms. That with no reservoir has each cell at the potentials that favour it least, of those that the two crystals allow. A relaxation has settled once its forces are under 0.12 eV/Å and the next step promises under 0.03 eV, or once they are under 0.35 eV/Å and two steps have gained under 0.03 eV.", "check_against_measurements": {"summary": "This method failed its comparison with measurements on such contacts. Against published barriers of 12 compound contacts on Si and Ge, half of them sputtered nitrides and most with one reading, it was 0.30 eV off (root mean square). The difference between two contacts was 0.36 eV off, which is worse than the 0.26 eV of predicting none, and had the right sign in only 7 of 18 pairs that differ by 0.2 eV or more. Three of the nitrides, including the worst miss, had an amorphous layer at the interface, which the calculation lacks, but it fails without them too. SiGe and interface energies are unchecked. So these values are this method's, and aren't known to be a real contact's.", "properties": {}}, "notes": ["every interface is clean and at 0 K; the search lets the outer 3 to 4 Å of each crystal mix, which for a reactive metal can take up most or all of the contact, as that may be only 11 Å thick", "the search is short and can miss the lowest arrangement, and the barriers have no image lowering or band bending", "the k-mesh is shifted to leave out the zone's centre, so states at a band's very edge aren't sampled; a negative barrier means that the Fermi level lies in the band, and its size is rough", "VASP supplied the band edges' small steps from the k-mesh to the true extrema, and the spin–orbit shift"], "caution": "Some of these results are doubtful; see the notes after them.", "electron_barrier_eV": 0.57, "hole_barrier_eV": 0.55, "hse06_band_gap_eV": 1.12, "interface_energy_J_per_m2": -1.55, "interface_energy_with_no_reservoir_J_per_m2": -1.51, "values_are": "means over the cells", "cells_without_a_result": 0, "barrier_standard_error_eV": 0.25, "barrier_standard_error_is": "from the difference between a cell's two interfaces", "chemical_potentials_against_the_elements_eV": {"Si": 0.0, "La": -1.1, "Rh": -0.37}, "cells": [{"contact_face": "(0001)", "contact_strains_percent": [2.3, -1.6], "area_angstrom2": 74.0, "formula": "La16Rh49Si90", "electron_barrier_eV": 0.57, "hole_barrier_eV": 0.55, "interface_energy_J_per_m2": -1.55, "rough_electron_barriers_at_the_semiconductors_upper_and_lower_faces_from_the_field_in_its_middle_eV": [0.82, 0.32], "depth_of_the_deepest_atom_whose_bonding_differs_from_the_bulks_angstrom": 4.2, "k_mesh": [6, 2, 1], "largest_force_eV_per_angstrom": 0.429, "relaxation_settled": false, "thickest_mixed_layer_angstrom": 5.4, "contact_atoms": 65, "contact_atoms_over_3.6_angstrom_from_the_semiconductors": 27, "structure_from_the_learned_potential": {"lattice_angstrom": [[3.846, 3.846, 0.0], [-11.539, 7.693, 0.0], [4.366, -2.846, 38.155]], "species": ["La", "La", "La", "Rh", "Rh", "Rh", "La", "La", "La", "Si", "Si", "Si", "Rh", "Si", "Rh", "Si", "Rh", "Rh", "Si", "Si", "Rh", "Rh", "Rh", "Rh", "Si", "Rh", "Si", "Si", "Si", "La", "Si", "Si", "Si", "Si", "Si", "Si", "Si", "Si", "Si", "Si", "Si", "Si", "Si", "Si", "Si", "Si", "Si", "Si", "Si", "Si", "Si", "Si", "Si", "Si", "Si", "Si", "Si", "Si", "Si", "Si", "Si", "Si", "Si", "Si", "Si", "Si", "Si", "Si", "Si", "Si", "Si", "Si", "Si", "Si", "Si", "Si", "Si", "Si", "Si", "Si", "Si", "Si", "Si", "Si", "Si", "Si", "Si", "Si", "Si", "Si", "Si", "Si", "Si", "Si", "Si", "Si", "Si", "Si", "Si", "Rh", "Rh", "Si", "Rh", "Rh", "Rh", "Si", "Si", "Si", "Rh", "Rh", "Rh", "Si", "Si", "Rh", "Si", "Si", "Si", "La", "Rh", "Rh", "Rh", "Rh", "La", "La", "Si", "La", "Rh", "Rh", "Rh", "Rh", "Rh", "Rh", "Rh", "Rh", "Rh", "La", "La", "Rh", "Rh", "Rh", "La", "La", "La", "Rh", "Rh", "Rh", "Rh", "Rh", "Rh", "Rh", "Rh", "Rh", "Rh", "Rh", "Rh"], "cartesian_positions_angstrom": [[-9.031, 8.432, -17.386], [-3.98, 7.196, -15.92], [-2.659, 2.16, -16.022], [-1.838, 4.909, -15.061], [-6.941, 6.404, -15.036], [-0.056, 0.128, -14.87], [-6.377, 9.347, -14.965], [0.647, 2.977, -14.443], [-5.077, 4.17, -14.448], [-9.76, 8.01, -13.291], [-2.326, 3.544, -13.172], [-5.3, 7.053, -13.141], [-0.119, 5.666, -13.041], [-7.744, 5.455, -12.945], [-3.179, 5.796, -12.662], [-8.088, 10.703, -12.568], [-1.135, 1.457, -12.352], [-7.498, 7.84, -12.389], [-1.482, 6.914, -11.529], [1.034, 4.033, -11.429], [-5.911, 10.147, -11.541], [1.695, 1.724, -11.399], [-5.789, 5.459, -11.369], [-1.308, 4.051, -11.109], [-3.575, 4.709, -10.467], [-3.448, 2.277, -10.363], [-7.708, 9.143, -10.262], [-0.358, 2.096, -10.208], [-7.642, 6.743, -10.22], [-4.084, 7.643, -10.099], [-1.599, 5.654, -9.04], [-5.814, 9.816, -8.973], [1.85, 1.934, -8.916], [-5.786, 5.665, -8.873], [-1.996, 1.961, -8.566], [-1.951, 7.573, -7.541], [-5.772, 7.737, -7.561], [-9.676, 7.764, -7.499], [1.929, 3.788, -7.45], [-1.861, 3.934, -7.388], [3.832, 3.836, -6.09], [-3.858, 7.686, -6.156], [-7.703, 7.701, -6.172], [0.031, 3.842, -6.07], [-3.862, 3.861, -6.141], [0.0, 1.923, -4.76], [-7.693, 5.77, -4.76], [-7.693, 9.616, -4.76], [0.0, 5.77, -4.76], [-3.846, 5.77, -4.76], [-5.77, 9.616, -3.4], [-1.923, 5.77, -3.4], [-5.77, 5.77, -3.4], [1.923, 1.923, -3.4], [-1.923, 1.923, -3.4], [-9.616, 7.693, -2.04], [-1.923, 7.693, -2.04], [-5.77, 7.693, -2.04], [1.923, 3.846, -2.04], [-1.923, 3.846, -2.04], [-3.846, 7.693, -0.68], [0.0, 3.846, -0.68], [-3.846, 3.846, -0.68], [-7.693, 7.693, -0.68], [3.846, 3.846, -0.68], [-7.693, 5.77, 0.68], [0.0, 5.77, 0.68], [-3.846, 5.77, 0.68], [-7.693, 9.616, 0.68], [0.0, 1.923, 0.68], [-1.923, 5.77, 2.04], [1.923, 1.923, 2.04], [-1.923, 1.923, 2.04], [-5.77, 5.77, 2.04], [-5.77, 9.616, 2.04], [-1.923, 7.693, 3.4], [1.923, 3.846, 3.4], [-1.923, 3.846, 3.4], [-5.77, 7.693, 3.4], [-9.616, 7.693, 3.4], [0.0, 3.846, 4.76], [-7.693, 7.693, 4.76], [3.846, 3.846, 4.76], [-3.846, 3.846, 4.76], [-3.846, 7.693, 4.76], [0.094, 5.752, 6.151], [-7.721, 9.601, 6.095], [0.021, 1.958, 6.12], [-3.834, 5.762, 6.127], [-7.747, 5.76, 6.153], [-5.788, 5.664, 7.427], [-1.864, 5.86, 7.428], [-1.802, 1.715, 7.572], [1.936, 2.12, 7.509], [-5.853, 9.57, 7.513], [-2.505, 3.837, 8.412], [-6.078, 7.471, 8.855], [-10.307, 7.777, 8.652], [-2.001, 7.739, 9.041], [2.539, 3.828, 9.135], [-1.317, 2.616, 10.005], [0.401, 4.123, 10.008], [-8.185, 7.161, 10.098], [-3.85, 4.021, 10.317], [-6.78, 9.548, 9.888], [-3.888, 6.356, 9.96], [-3.693, 8.824, 10.682], [-9.127, 9.446, 10.109], [-5.545, 7.445, 11.212], [-1.515, 5.51, 9.98], [-10.83, 8.159, 11.045], [-5.436, 5.108, 11.745], [-1.47, 1.023, 11.705], [1.287, 2.907, 11.936], [-9.417, 6.644, 12.063], [-7.49, 8.61, 12.009], [-0.212, 6.123, 11.861], [-3.417, 6.854, 13.328], [-9.095, 8.485, 13.626], [-5.879, 8.948, 13.678], [0.979, 5.153, 13.673], [-4.48, 3.875, 13.532], [-7.8, 11.253, 14.409], [-1.606, 3.76, 12.865], [0.925, 2.721, 14.302], [-6.88, 6.252, 14.333], [-4.764, 8.068, 15.941], [-3.382, 2.972, 15.89], [-9.633, 9.334, 16.248], [-2.166, 7.589, 16.07], [-0.819, 2.269, 15.708], [-7.269, 8.486, 15.97], [-4.206, 5.544, 15.815], [1.335, 4.185, 16.262], [-9.247, 6.713, 15.911], [-7.649, 12.23, 18.13], [-1.441, 4.912, 16.062], [-3.513, 4.475, 18.222], [2.294, 2.492, 18.718], [-3.954, 6.958, 18.024], [0.086, 4.121, 18.848], [-5.986, 9.084, 18.681], [-6.549, 5.732, 18.225], [-1.521, 6.559, 18.516], [1.679, 6.179, 18.179], [-8.536, 7.715, 18.311], [-1.992, 4.926, 20.591], [2.953, 3.719, 20.999], [-7.415, 6.397, 20.887], [-0.096, 6.852, 20.564], [0.992, 1.854, 20.961], [-5.366, 8.228, 21.349], [-1.52, 2.319, 20.799], [-8.003, 8.881, 20.656], [-2.883, 7.626, 20.556]]}, "structure_relaxed_in_r2scan": {"lattice_angstrom": [[3.846, 3.846, 0.0], [-11.539, 7.693, 0.0], [4.383, -2.894, 38.676]], "species": ["La", "La", "La", "Rh", "Rh", "Rh", "La", "La", "La", "Si", "Si", "Si", "Rh", "Si", "Rh", "Si", "Rh", "Rh", "Si", "Si", "Rh", "Rh", "Rh", "Rh", "Si", "Rh", "Si", "Si", "Si", "La", "Si", "Si", "Si", "Si", "Si", "Si", "Si", "Si", "Si", "Si", "Si", "Si", "Si", "Si", "Si", "Si", "Si", "Si", "Si", "Si", "Si", "Si", "Si", "Si", "Si", "Si", "Si", "Si", "Si", "Si", "Si", "Si", "Si", "Si", "Si", "Si", "Si", "Si", "Si", "Si", "Si", "Si", "Si", "Si", "Si", "Si", "Si", "Si", "Si", "Si", "Si", "Si", "Si", "Si", "Si", "Si", "Si", "Si", "Si", "Si", "Si", "Si", "Si", "Si", "Si", "Si", "Si", "Si", "Si", "Rh", "Rh", "Si", "Rh", "Rh", "Rh", "Si", "Si", "Si", "Rh", "Rh", "Rh", "Si", "Si", "Rh", "Si", "Si", "Si", "La", "Rh", "Rh", "Rh", "Rh", "La", "La", "Si", "La", "Rh", "Rh", "Rh", "Rh", "Rh", "Rh", "Rh", "Rh", "Rh", "La", "La", "Rh", "Rh", "Rh", "La", "La", "La", "Rh", "Rh", "Rh", "Rh", "Rh", "Rh", "Rh", "Rh", "Rh", "Rh", "Rh", "Rh"], "cartesian_positions_angstrom": [[-8.888, 8.464, -16.785], [-3.749, 7.186, -15.864], [-2.466, 2.27, -16.378], [-1.665, 4.997, -15.243], [-6.732, 6.522, -14.746], [-0.077, 0.145, -15.155], [-6.027, 9.504, -14.724], [0.768, 3.156, -14.703], [-4.908, 4.35, -14.533], [-10.295, 8.159, -13.158], [-2.155, 3.556, -13.431], [-5.114, 7.14, -12.923], [0.008, 5.737, -13.17], [-7.52, 5.498, -12.73], [-2.964, 5.818, -12.743], [-8.156, 10.471, -12.688], [-0.999, 1.412, -12.627], [-8.022, 8.055, -12.677], [-1.298, 6.936, -11.6], [1.188, 4.136, -11.535], [-5.844, 9.929, -11.462], [1.607, 1.881, -11.254], [-5.5, 5.424, -11.233], [-1.145, 3.984, -11.367], [-3.251, 4.718, -10.541], [-3.333, 2.236, -10.407], [-7.77, 9.059, -10.346], [-0.563, 2.012, -10.328], [-7.581, 6.732, -10.514], [-3.913, 7.59, -9.95], [-1.483, 5.628, -9.075], [-5.909, 9.775, -9.04], [1.831, 1.924, -8.885], [-6.03, 5.79, -8.826], [-1.986, 1.946, -8.519], [-1.898, 7.617, -7.55], [-5.82, 7.796, -7.549], [-9.668, 7.718, -7.535], [1.924, 3.775, -7.426], [-1.821, 3.954, -7.408], [3.85, 3.831, -6.103], [-3.843, 7.681, -6.169], [-7.735, 7.703, -6.154], [0.038, 3.838, -6.047], [-3.823, 3.879, -6.148], [0.0, 1.923, -4.76], [-7.693, 5.77, -4.76], [-7.693, 9.616, -4.76], [0.0, 5.77, -4.76], [-3.846, 5.77, -4.76], [-5.77, 9.616, -3.4], [-1.923, 5.77, -3.4], [-5.77, 5.77, -3.4], [1.923, 1.923, -3.4], [-1.923, 1.923, -3.4], [-9.616, 7.693, -2.04], [-1.923, 7.693, -2.04], [-5.77, 7.693, -2.04], [1.923, 3.846, -2.04], [-1.923, 3.846, -2.04], [-3.846, 7.693, -0.68], [0.0, 3.846, -0.68], [-3.846, 3.846, -0.68], [-7.693, 7.693, -0.68], [3.846, 3.846, -0.68], [-7.693, 5.77, 0.68], [0.0, 5.77, 0.68], [-3.846, 5.77, 0.68], [-7.693, 9.616, 0.68], [0.0, 1.923, 0.68], [-1.923, 5.77, 2.04], [1.923, 1.923, 2.04], [-1.923, 1.923, 2.04], [-5.77, 5.77, 2.04], [-5.77, 9.616, 2.04], [-1.923, 7.693, 3.4], [1.923, 3.846, 3.4], [-1.923, 3.846, 3.4], [-5.77, 7.693, 3.4], [-9.616, 7.693, 3.4], [0.0, 3.846, 4.76], [-7.693, 7.693, 4.76], [3.846, 3.846, 4.76], [-3.846, 3.846, 4.76], [-3.846, 7.693, 4.76], [0.165, 5.755, 6.134], [-7.734, 9.594, 6.1], [0.028, 1.961, 6.154], [-3.881, 5.788, 6.143], [-7.717, 5.758, 6.112], [-5.85, 5.681, 7.519], [-1.809, 5.916, 7.353], [-1.786, 1.734, 7.644], [1.949, 2.159, 7.533], [-5.812, 9.52, 7.399], [-2.426, 4.054, 8.502], [-5.894, 7.572, 8.923], [-10.028, 7.735, 8.618], [-1.84, 7.661, 9.011], [2.483, 3.821, 9.222], [-1.542, 2.592, 10.006], [0.449, 3.721, 10.278], [-8.032, 7.224, 10.068], [-3.808, 4.289, 10.343], [-6.626, 9.619, 9.8], [-3.859, 6.683, 9.919], [-3.799, 9.317, 11.561], [-8.922, 9.381, 10.075], [-5.493, 7.73, 11.394], [-1.115, 5.488, 10.154], [-10.678, 8.142, 11.114], [-5.231, 5.462, 11.758], [-1.203, 1.134, 11.785], [1.956, 2.852, 12.119], [-8.738, 7.61, 12.33], [-6.94, 9.698, 12.129], [0.44, 6.276, 11.748], [-2.751, 6.899, 13.013], [-8.1, 9.002, 14.042], [-5.155, 9.517, 13.686], [1.416, 5.258, 13.771], [-3.979, 4.128, 13.3], [-7.113, 11.769, 14.618], [-1.013, 3.877, 13.163], [1.658, 3.002, 14.612], [-6.15, 6.586, 14.49], [-4.076, 8.386, 15.96], [-2.756, 3.231, 15.658], [-8.966, 9.665, 16.558], [-1.523, 7.863, 15.616], [-0.13, 2.657, 16.069], [-6.536, 8.901, 16.223], [-3.448, 5.834, 15.468], [1.906, 4.594, 16.429], [-8.534, 7.068, 16.132], [-7.129, 12.21, 18.299], [-0.942, 5.342, 16.637], [-2.534, 5.115, 19.306], [2.823, 2.499, 19.055], [-2.87, 7.211, 17.903], [0.62, 4.333, 19.327], [-4.98, 9.249, 18.794], [-5.298, 5.786, 18.094], [-0.541, 7.079, 19.115], [1.903, 6.656, 18.135], [-7.514, 7.863, 18.583], [-1.704, 4.877, 21.664], [3.105, 3.876, 21.321], [-7.055, 6.319, 21.04], [0.218, 6.805, 21.579], [1.18, 1.94, 21.188], [-5.141, 8.242, 21.434], [-1.291, 2.462, 20.636], [-7.748, 8.919, 21.041], [-2.558, 7.461, 20.832]]}}], "notes_on_the_results": {"notes": ["the relaxation of cell 1 stopped before it had settled, so those values aren't a fully relaxed interface's", "in its cell the two crystals have mixed, so the interface isn't abrupt: the barrier there is that of the mixed layer found, and not of the contact's own crystal and face, and the interface energy includes the heat of that reaction, as far as this thin cell and short search let it go", "in cell 1 the thin contact has sheared, changed its structure or lost its order, as most atoms in its middle have left its crystal's sites, and the interface energy includes what that gained"]}, "run_times": ["structure search with the learned potential PET-MAD (155 atoms): 905 s on 16 vCPUs (AMD EPYC).", "r²SCAN relaxation in our DFT code (155 atoms): 1,566 s on 16 vCPUs (AMD EPYC).", "r²SCAN single point in our DFT code (155 atoms): 843 s on 16 vCPUs (AMD EPYC)."]}